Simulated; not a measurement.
{"subject": "A step of wet etching: the Si–Ge bond of SiH₂(GeH₃)–GeH₃, attacked in water by HO₂⁻, as an oxidant, with 2 further water molecules", "context": "The cluster is a free molecule that stands for one site of SiGe, with no lattice to hold it. The etchant is met in the SC-1 clean. Clusters and etchants are crossed systematically, so this needn't be a workable etch, and one step's rate isn't a film's etch rate.", "cluster_smiles": "[GeH3][SiH2:1][GeH3:2]", "etchant_smiles": "[O-:3][OH:4]", "numbered_atoms": "1 is the centre, 2 leaves it, and 3 or an atom like it attacks, and parts from 4. Protons on N, O, S and halogens are free to move, so the names are of the starting forms.", "total_charge": -1, "method": {"search": "A learned potential (OrbMol-v2), with a correction for the solvent that we fitted to DFT, searched at random for the complexes, intermediates and saddles, with protons passing directly or by way of the other molecules. It kept only paths on which the named etchant breaks the named bond, though a water may bind the centre too, and which leave the cluster's other bonds whole. So an attack by another of the molecules, on another bond or on a capping group may be faster. Most of that search ran on a quicker network that we taught to copy the potential, which then refined the lowest. All structures are closed shells, so no path by way of radicals, or of the solid's own electrons and holes, was searched.", "structures_and_vibrations": "B3LYP-D4 in PySCF, in a C-PCM continuum of water with SMD's radii (but at least 2 Å for metals), then converged the lowest candidates, followed each saddle downhill to both its ends by relaxations in short steps, and gave the vibrations, by differences of its forces. Its basis is def2-SVP on H to F, and def2-TZVP on heavier atoms without the main groups' f functions, with diffuse functions on N, chalcogens and halogens. Every structure, vibration and energy here is from DFT or beyond. ", "energies": "Final energies are single points by PySCF, in the def2-TZVPD basis with density fitting, in SMD's continuum of water at 25 °C, with SMD18's radii for Br and I and at least 2 Å for each metal. Elements past Kr have def2's scalar-relativistic core potentials, and there is no other relativity, no spin–orbit coupling and no counterpoise correction. The second continuum is C-PCM, with 1.2 times the van der Waals radii (1.32 Å for H, and at least 2.4 Å for metals) and no surface tensions. The values in a vacuum are on the same structures. There most ions with two or more negative charges don't bind their last electrons, which only the basis holds in. CCSD(T) is a composite estimate of its basis limit in a vacuum, with ωB97M-V's solvation energy added: Hartree–Fock in quadruple zeta, MP2's correlation extrapolated from triple and quadruple zeta (both by PySCF), and Psi4's DLPNO-CCSD(T) less its local MP2 in triple zeta, with its normal cut-offs, but for a tight one on pairs and looser ones on triples. The bases are jun-cc-pV(n+d)Z for H, B to F and Al to Cl, cc-pwCVnZ for the d block, and aug-cc-pwCVnZ less its highest diffuse shell for the heavier p block, with core potentials from Cu on. The d block's outer cores and the heavier p block's d shells are correlated, and other cores are frozen. On 14 small reactions of ours, the local approximation was 0.014 eV (0.6% of their mean size) from canonical CCSD(T) on average, and at most 0.04 eV (3%), and bound every complex a little too weakly.", "charges_and_bond_orders": "Charges, Wiberg's bond orders (both in intrinsic atomic orbitals) and frontier levels are ωB97M-V's in SMD. Atoms are numbered by their lines in that point's own structure, and angles are in degrees.", "free_energies": "A free energy adds to each method's energy the zero-point and thermal terms of a rigid rotor and harmonic oscillator, with Grimme's free-rotor entropy for soft modes, at 1 mol/L. Each state is the lowest arrangement that was found for it, with no symmetry number or entropy of conformers, so values are for one bond. Changes of conformer and of hydrogen bonds, the moves of protons away from an intermediate's centre or within the reactants' and products' complexes, and a metal's uptake of water are all taken to be fast.", "barriers_and_rates": "The barrier is the largest rise in free energy along the path, from the separate reactants, their complex, or any intermediate that is reached before that rise's top. B3LYP-D4, with estimated thermal terms, judges which minima off the path are so reached. But where such a minimum seemed deep enough to raise the barrier, and its way in lay within about 30 kJ/mol of that top, ωB97M-V at 25 °C settles it for all methods. Every method's barrier is along the path that is lowest by ωB97M-V, which needn't be its own lowest. Rates are Eyring's, with no tunnelling or recrossing. The continuum is that of pure water at 25 °C at every temperature, which is a rough stand-in for a hot or concentrated bath, and its own entropy is counted in the energy. Bringing molecules together costs a gas's entropy here, so a barrier from the separate reactants probably grows too fast with temperature, by roughly 15 kJ/mol in 100 K, and these rates give no reliable activation energy."}, "known_errors": "These calculations missed their check against measurements, in every method. On 31 measured rates of molecules in water, ωB97M-V's barriers are 13 kJ/mol (17%) off on average, which is over a hundredfold in rate. It orders 49 of 53 clearly different pairs of molecules' rates rightly, but its differences are about as far off as the measured ones are large. Against 19 etch rates of Si, Ge and their compounds, each taken as one site's barrier, it's 27 kJ/mol (30%) off, and orders only 16 of 21 clear pairs rightly, so it doesn't predict selectivities. Its 22 activation energies are 30 kJ/mol (51%) too low on average. No molecule tested an oxidation, fluoride's attack on Si, or any bond of Si or Ge but Si–O, and nothing tested HfO₂, ZrO₂, a low-k film or any III–V compound but AlN. For bonds of Ge, ωB97M-V rightly makes SiGe slower than Si in TMAH, but with a barrier 40 kJ/mol (46%) too high. That of Ge in H₂O₂ is 57 (83%) too high, which wrongly makes it slower than Si there, though it really etches far faster. In our oxidations by peroxides, ωB97M-V is on average 14 kJ/mol (about 12% of the barrier) above CCSD(T) at 100 highest saddles whose O–O is over 1.7 Å, by up to 49, but on average level with it at 292 shorter ones. So a barrier with a long O–O is probably too high, and its choice between two mechanisms with unlike O–O lengths is unreliable. The products' complex is the lowest oxidised form that was found, which may lie further steps beyond the last saddle. In our own tests, three new searches in place of the one, with an earlier and less thorough way of following them up, moved 102 barriers by 4 kJ/mol (6%) on average, 13 of them by over 10, and by at most 26. Converging and vibrating the structures again in a triple-zeta basis on every atom moved 21 smaller cases' barriers by 1.2 kJ/mol (1.4%) on average, and by at most 4. The forces leave out the grid's response. Adding it, on a finer grid, moved 34 structures' free energies by 0.3 kJ/mol on average (0.4% of a typical barrier), and by at most 3.", "separate_reactants": {"about": "The zero of every level is the cluster alone at 1 mol/L, and the etchant together with its waters at 1 mol/L, each in the continuum.", "cluster": {"centre": "Si2", "centre's_charge": 0.28, "centre's_neighbours": [{"atoms": "Si2–Ge3", "group": "GeH₃, which leaves", "length_ang": 2.39, "bond_order": 1.0, "charge": 0.23}, {"atoms": "Si2–Ge1", "group": "GeH₃", "length_ang": 2.391, "bond_order": 1.0, "charge": 0.23, "angle_from_the_leaving_atom": 111}, {"atoms": "Si2–H7", "group": "H", "length_ang": 1.488, "bond_order": 0.96, "charge": -0.12, "angle_from_the_leaving_atom": 110}, {"atoms": "Si2–H8", "group": "H", "length_ang": 1.488, "bond_order": 0.96, "charge": -0.12, "angle_from_the_leaving_atom": 109}], "highest_filled_eV": -9.557, "lowest_empty_eV": 1.316}, "etchant_with_its_waters": {"molecules": "HO₂⁻ + 2 H₂O", "highest_filled_eV": -8.698}}, "mechanism": "oxidation in several steps", "lowest_path_found": [{"point": "the reactants' complex", "molecules": "Ge₂SiH₈ + HO₂⁻ + 2 H₂O", "free_energy_at_25_C_kJ_per_mol": {"ωB97M-V": 31.0, "PBE0-D3(BJ)": 30.7, "r²SCAN-D4": 31.2, "LC-ωPBE-D3(BJ)": 31.7, "ωB97M-V in C-PCM": 41.8}, "energy_without_thermal_terms_by_ωB97M-V_kJ_per_mol": -23.4, "centre": "Si2", "centre's_charge": 0.28, "centre's_neighbours": [{"atoms": "Si2–Ge3", "group": "GeH₃, which leaves", "length_ang": 2.388, "bond_order": 1.0, "charge": 0.23}, {"atoms": "Si2–Ge1", "group": "GeH₃", "length_ang": 2.39, "bond_order": 1.0, "charge": 0.24, "angle_from_the_leaving_atom": 110}, {"atoms": "Si2–H11", "group": "H", "length_ang": 1.485, "bond_order": 0.96, "charge": -0.12, "angle_from_the_leaving_atom": 111}, {"atoms": "Si2–H12", "group": "H", "length_ang": 1.489, "bond_order": 0.96, "charge": -0.12, "angle_from_the_leaving_atom": 109}]}, {"point": "saddle 1", "what": "Between the two ends of its descents, Si2–O4 forms.", "unstable_mode_per_cm": "90i", "that_mode_mostly_changes": ["Si2–O4"], "free_energy_at_25_C_kJ_per_mol": {"ωB97M-V": 32.5, "PBE0-D3(BJ)": 37.1, "r²SCAN-D4": 32.6, "LC-ωPBE-D3(BJ)": 39.0, "ωB97M-V in C-PCM": 27.7}, "energy_without_thermal_terms_by_ωB97M-V_kJ_per_mol": -26.5, "centre": "Si2", "centre's_charge": 0.37, "centre's_neighbours": [{"atoms": "Si2–Ge3", "group": "GeH₃, which leaves", "length_ang": 2.388, "bond_order": 0.98, "charge": 0.21}, {"atoms": "Si2–Ge1", "group": "GeH₃", "length_ang": 2.392, "bond_order": 0.97, "charge": 0.2, "angle_from_the_leaving_atom": 116}, {"atoms": "Si2–O4", "group": "O(O)", "length_ang": 2.33, "bond_order": 0.16, "charge": -0.54, "hydrogen_bonds_accepted": 2, "angle_from_the_leaving_atom": 82}, {"atoms": "Si2–H11", "group": "H", "length_ang": 1.524, "bond_order": 0.85, "charge": -0.22, "angle_from_the_leaving_atom": 100}, {"atoms": "Si2–H12", "group": "H", "length_ang": 1.485, "bond_order": 0.94, "charge": -0.13, "angle_from_the_leaving_atom": 117}]}, {"point": "intermediate 1", "what": "an adduct", "molecules": "Ge₂SiH₉O₂⁻ + 2 H₂O", "free_energy_at_25_C_kJ_per_mol": {"ωB97M-V": 19.5, "PBE0-D3(BJ)": 22.6, "r²SCAN-D4": 14.5, "LC-ωPBE-D3(BJ)": 35.1, "ωB97M-V in C-PCM": 4.2}, "energy_without_thermal_terms_by_ωB97M-V_kJ_per_mol": -43.3, "centre": "Si2", "centre's_charge": 0.61, "centre's_neighbours": [{"atoms": "Si2–Ge3", "group": "GeH₃, which leaves", "length_ang": 2.58, "bond_order": 0.7, "charge": -0.03}, {"atoms": "Si2–Ge1", "group": "GeH₃", "length_ang": 2.411, "bond_order": 0.91, "charge": 0.15, "angle_from_the_leaving_atom": 90}, {"atoms": "Si2–O4", "group": "O(O)", "length_ang": 1.851, "bond_order": 0.42, "charge": -0.57, "hydrogen_bonds_accepted": 1, "angle_from_the_leaving_atom": 177}, {"atoms": "Si2–H11", "group": "H", "length_ang": 1.491, "bond_order": 0.9, "charge": -0.17, "angle_from_the_leaving_atom": 89}, {"atoms": "Si2–H12", "group": "H", "length_ang": 1.493, "bond_order": 0.89, "charge": -0.18, "angle_from_the_leaving_atom": 89}]}, {"point": "saddle 2", "what": "Between the two ends of its descents, Ge3–O5 forms, Si2–Ge3 breaks, O4–O5 breaks and H17 moves from O7 to O4.", "unstable_mode_per_cm": "388i", "that_mode_mostly_changes": ["O4–O5", "Ge3–O5"], "free_energy_at_25_C_kJ_per_mol": {"ωB97M-V": 54.0, "PBE0-D3(BJ)": 46.8, "r²SCAN-D4": 21.4, "LC-ωPBE-D3(BJ)": 79.0, "ωB97M-V in C-PCM": 37.4}, "energy_without_thermal_terms_by_ωB97M-V_kJ_per_mol": -3.8, "centre": "Si2", "centre's_charge": 0.65, "centre's_neighbours": [{"atoms": "Si2–Ge3", "group": "GeH₃, which leaves", "length_ang": 2.573, "bond_order": 0.6, "charge": 0.06}, {"atoms": "Si2–Ge1", "group": "GeH₃", "length_ang": 2.407, "bond_order": 0.93, "charge": 0.15, "angle_from_the_leaving_atom": 96}, {"atoms": "Si2–O5", "group": "O(O)", "length_ang": 1.754, "bond_order": 0.57, "charge": -0.56, "hydrogen_bonds_accepted": 1, "angle_from_the_leaving_atom": 73}, {"atoms": "Si2–H11", "group": "H", "length_ang": 1.505, "bond_order": 0.87, "charge": -0.19, "angle_from_the_leaving_atom": 89}, {"atoms": "Si2–H12", "group": "H", "length_ang": 1.535, "bond_order": 0.76, "charge": -0.25, "angle_from_the_leaving_atom": 163}], "other_changing_bonds": [{"atoms": "Ge3–O5", "length_ang": 2.647, "bond_order": 0.15}, {"atoms": "O4–O5", "length_ang": 1.595, "bond_order": 0.85}]}, {"point": "the products' complex", "molecules": "GeSiH₅O⁻ + GeH₄O + 2 H₂O", "free_energy_at_25_C_kJ_per_mol": {"ωB97M-V": -404.6, "PBE0-D3(BJ)": -388.5, "r²SCAN-D4": -400.7, "LC-ωPBE-D3(BJ)": -395.9, "ωB97M-V in C-PCM": -410.9}, "energy_without_thermal_terms_by_ωB97M-V_kJ_per_mol": -469.5, "centre": "Si2", "centre's_charge": 0.91, "centre's_neighbours": [{"atoms": "Si2–Ge3", "group": "GeH₃(O), which leaves", "length_ang": 4.195, "bond_order": 0, "charge": 0.81}, {"atoms": "Si2–Ge1", "group": "GeH₃", "length_ang": 2.406, "bond_order": 0.91, "charge": 0.11}, {"atoms": "Si2–O5", "group": "O", "length_ang": 1.608, "bond_order": 0.93, "charge": -1.08, "hydrogen_bonds_accepted": 2}, {"atoms": "Si2–H11", "group": "H", "length_ang": 1.5, "bond_order": 0.88, "charge": -0.2}, {"atoms": "Si2–H12", "group": "H", "length_ang": 1.499, "bond_order": 0.88, "charge": -0.2}]}], "barrier": {"at_25_C_kJ_per_mol": {"ωB97M-V": 54.0, "PBE0-D3(BJ)": 46.8, "r²SCAN-D4": 32.6, "LC-ωPBE-D3(BJ)": 79.0, "ωB97M-V in C-PCM": 41.8}, "range_over_the_methods_kJ_per_mol": 46.4, "that_range_as_percent_of_ωB97M-V's_barrier": 86, "by_ωB97M-V_it_runs": "from the separate reactants to saddle 2", "its_parts_by_ωB97M-V_kJ_per_mol": {"energy_in_a_vacuum": -101.7, "the_continuum": 97.9, "zero_point_energy": 5.5, "thermal_enthalpy": -0.6, "minus_T_times_entropy": 52.8}, "the_same_rise_by_the_structures'_B3LYP-D4_kJ_per_mol": 59.6}, "rates": [{"celsius": 25, "barrier_by_ωB97M-V_kJ_per_mol": 54.0, "log10_of_the_rate_per_second_with_1_mol_per_L_of_etchant": {"ωB97M-V": 3.3, "PBE0-D3(BJ)": 4.6, "r²SCAN-D4": 7.1, "LC-ωPBE-D3(BJ)": -1.0, "ωB97M-V in C-PCM": 5.5}, "log10_of_the_dilute_rate_constant_from_the_separate_reactants_by_ωB97M-V_L_per_mol_s": 3.3}, {"celsius": 80, "barrier_by_ωB97M-V_kJ_per_mol": 63.6, "log10_of_the_rate_per_second_with_1_mol_per_L_of_etchant": {"ωB97M-V": 3.5, "PBE0-D3(BJ)": 4.5, "r²SCAN-D4": 6.6, "LC-ωPBE-D3(BJ)": -0.2, "ωB97M-V in C-PCM": 5.4}}], "another_path": {"mechanism": "oxidation in several steps", "points": ["the reactants' complex", "saddle 1", "intermediate 1", {"point": "held point 1", "what": "No lower saddle was found for this part, in which Si2–Ge3 breaks. In its place this is the structure relaxed with Si2–Ge3 held apart, from which DFT falls to the bonded side when it's let go.", "force_left_on_that_bond_eV_per_ang": 0.15, "free_energy_at_25_C_kJ_per_mol": {"ωB97M-V": 38.2, "PBE0-D3(BJ)": 52.2, "r²SCAN-D4": 45.2, "LC-ωPBE-D3(BJ)": 66.2, "ωB97M-V in C-PCM": 26.6}, "energy_without_thermal_terms_by_ωB97M-V_kJ_per_mol": -18.5, "centre": "Si2", "centre's_charge": 0.83, "centre's_neighbours": [{"atoms": "Si2–Ge3", "group": "GeH₃, which leaves", "length_ang": 3.905, "bond_order": 0.08, "charge": -0.44}, {"atoms": "Si2–Ge1", "group": "GeH₃", "length_ang": 2.391, "bond_order": 0.97, "charge": 0.18, "angle_from_the_leaving_atom": 71}, {"atoms": "Si2–O4", "group": "O(O)", "length_ang": 1.716, "bond_order": 0.64, "charge": -0.54, "hydrogen_bonds_accepted": 1, "angle_from_the_leaving_atom": 173}, {"atoms": "Si2–H11", "group": "H", "length_ang": 1.481, "bond_order": 0.93, "charge": -0.15, "angle_from_the_leaving_atom": 78}, {"atoms": "Si2–H12", "group": "H", "length_ang": 1.481, "bond_order": 0.93, "charge": -0.14, "angle_from_the_leaving_atom": 74}]}, {"point": "intermediate 2", "what": "an intermediate with the bond broken and a new group on the centre", "molecules": "GeSiH₆O₂ + GeH₃⁻ + 2 H₂O", "free_energy_at_25_C_kJ_per_mol": {"ωB97M-V": 29.7, "PBE0-D3(BJ)": 40.7, "r²SCAN-D4": 31.8, "LC-ωPBE-D3(BJ)": 55.7, "ωB97M-V in C-PCM": 19.3}, "energy_without_thermal_terms_by_ωB97M-V_kJ_per_mol": -24.7, "centre": "Si2", "centre's_charge": 0.85, "centre's_neighbours": [{"atoms": "Si2–Ge3", "group": "GeH₃, which leaves", "length_ang": 4.567, "bond_order": 0, "charge": -0.36}, {"atoms": "Si2–Ge1", "group": "GeH₃", "length_ang": 2.39, "bond_order": 0.97, "charge": 0.21, "angle_from_the_leaving_atom": 123}, {"atoms": "Si2–O5", "group": "O(O)", "length_ang": 1.699, "bond_order": 0.68, "charge": -0.54, "hydrogen_bonds_accepted": 1, "angle_from_the_leaving_atom": 52}, {"atoms": "Si2–H11", "group": "H", "length_ang": 1.483, "bond_order": 0.92, "charge": -0.15, "angle_from_the_leaving_atom": 124}, {"atoms": "Si2–H12", "group": "H", "length_ang": 1.482, "bond_order": 0.92, "charge": -0.16, "angle_from_the_leaving_atom": 57}]}, {"point": "saddle 3", "what": "Between the two ends of its descents, Ge3–O4 forms and O4–O5 breaks.", "unstable_mode_per_cm": "464i", "that_mode_mostly_changes": ["O4–O5", "Ge3–O4"], "free_energy_at_25_C_kJ_per_mol": {"ωB97M-V": 64.7, "PBE0-D3(BJ)": 64.9, "r²SCAN-D4": 37.0, "LC-ωPBE-D3(BJ)": 103.1, "ωB97M-V in C-PCM": 52.6}, "energy_without_thermal_terms_by_ωB97M-V_kJ_per_mol": 22.3, "centre": "Si2", "centre's_charge": 0.88, "centre's_neighbours": [{"atoms": "Si2–Ge3", "group": "GeH₃, which leaves", "length_ang": 5.23, "bond_order": 0, "charge": -0.35}, {"atoms": "Si2–Ge1", "group": "GeH₃", "length_ang": 2.393, "bond_order": 0.96, "charge": 0.21, "angle_from_the_leaving_atom": 153}, {"atoms": "Si2–O5", "group": "O(O)", "length_ang": 1.677, "bond_order": 0.71, "charge": -0.6, "hydrogen_bonds_accepted": 1, "angle_from_the_leaving_atom": 53}, {"atoms": "Si2–H11", "group": "H", "length_ang": 1.485, "bond_order": 0.92, "charge": -0.16, "angle_from_the_leaving_atom": 90}, {"atoms": "Si2–H12", "group": "H", "length_ang": 1.485, "bond_order": 0.91, "charge": -0.17, "angle_from_the_leaving_atom": 72}], "other_changing_bonds": [{"atoms": "Ge3–O4", "length_ang": 2.882, "bond_order": 0.15}, {"atoms": "O4–O5", "length_ang": 1.605, "bond_order": 0.86}]}, "the products' complex"], "barrier_at_25_C_kJ_per_mol": {"ωB97M-V": 64.7, "PBE0-D3(BJ)": 64.9, "r²SCAN-D4": 45.2, "LC-ωPBE-D3(BJ)": 103.1, "ωB97M-V in C-PCM": 52.6}}, "net_reaction": {"about": "That bond's reaction with the neutral reagent, between separate molecules in the continuum with no explicit water, each at 1 mol/L but for water, which is pure. The path's own products may differ from these, as by taking up water. Against eight measured equilibria, ωB97M-V's net reactions are 28 kJ/mol (109%) too favourable for the four in which HF replaces a borate's OH, and 6 (47%) off on average for the rest.", "smiles": "OO + [GeH3][SiH2][GeH3] >> O + [GeH3][O][SiH2][GeH3]", "free_energy_at_25_C_kJ_per_mol": {"ωB97M-V": -418.2, "PBE0-D3(BJ)": -396.6, "r²SCAN-D4": -407.6, "LC-ωPBE-D3(BJ)": -411.7, "CCSD(T)": -424.5, "ωB97M-V in C-PCM": -415.4}, "energy_without_thermal_terms_by_ωB97M-V_kJ_per_mol": -431.8}, "other_saddles_or_held_points": {"about": "These are the structures' own B3LYP-D4 energies, with no thermal terms, above the reactants' complex. None is on the paths above.", "list": [{"between": ["an intermediate with the bond broken and a new group on the centre", "an adduct"], "is_a_saddle": false, "energy_kJ_per_mol": 32.9, "changing_bonds_ang": ["Si–Ge 3.91"]}, {"between": ["the reactants' complex", "an adduct"], "is_a_saddle": true, "energy_kJ_per_mol": 34.8, "changing_bonds_ang": ["Si–O 2.10", "O–H 1.28", "O–H 1.15"]}, {"between": ["the products' complex", "an intermediate with the bond broken and a new group on the centre"], "is_a_saddle": true, "energy_kJ_per_mol": 43.9, "changing_bonds_ang": ["Ge–O 2.83", "O–O 1.60", "O–H 2.09"]}]}, "starts_in_the_search": 8552, "series": ["Si–GeH₃, with H or GeH₃ on the centre, in which what changes is the number of GeH₃ groups on the centre", "Si(GeH₃)–GeH₃, with H or OH on the centre, in which what changes is the number of OH groups on the centre", "Si(GeH₃)–GeH₃, with H or F on the centre, in which what changes is the number of F groups on the centre", "MH₂ with two M′H₃ groups, one of which leaves, in which what changes is the elements M and M′", "SiH₂(GeH₃)–GeH₃ with each etchant"], "structures_ang": {"the separate cluster": ["Ge -1.961 -0.333 0.190", "Si 0.163 0.576 0.803", "Ge 1.845 -0.081 -0.761", "H -2.370 0.162 -1.212", "H -1.897 -1.874 0.157", "H -3.062 0.081 1.189", "H 0.534 0.108 2.167", "H 0.075 2.062 0.844", "H 1.973 -1.617 -0.805", "H 3.225 0.506 -0.394", "H 1.476 0.410 -2.177"], "the reactants' complex": ["Ge 3.092 -0.147 0.324", "Si 1.127 1.177 0.634", "Ge -0.095 1.293 -1.414", "O -2.748 -1.534 -0.748", "O -2.134 -1.251 0.553", "O -0.021 -2.765 0.658", "O -3.009 1.103 1.227", "H 3.854 -0.360 1.649", "H 4.045 0.541 -0.675", "H 2.728 -1.533 -0.249", "H 0.285 0.596 1.711", "H 1.521 2.551 1.051", "H -1.406 2.093 -1.269", "H 0.763 1.975 -2.501", "H -0.447 -0.123 -1.920", "H -2.655 0.190 0.951", "H -2.165 -1.065 -1.371", "H 0.679 -2.310 0.169", "H -2.582 1.723 0.617", "H -0.831 -2.153 0.603"], "saddle 1": ["Ge -1.720 -1.356 -0.563", "Si 0.297 -0.440 -1.466", "Ge 2.285 -0.913 -0.231", "O -0.057 1.060 0.281", "O 0.742 2.271 0.132", "O 0.352 0.284 2.773", "O -2.455 2.199 0.112", "H -1.877 -1.181 0.963", "H -2.978 -0.728 -1.214", "H -1.789 -2.877 -0.851", "H 0.470 -1.403 -2.635", "H 0.251 0.844 -2.209", "H 1.974 -1.807 0.994", "H 2.960 0.365 0.328", "H 3.368 -1.652 -1.055", "H 1.649 1.955 0.299", "H 0.925 -0.492 2.694", "H 0.192 0.569 1.821", "H -1.565 1.740 0.173", "H -3.023 1.562 -0.346"], "intermediate 1": ["Ge -0.944 0.558 1.945", "Si -0.666 0.606 -0.449", "Ge -0.199 3.141 -0.349", "O -0.997 -1.215 -0.415", "O -0.927 -1.791 -1.759", "O 0.878 -2.657 0.929", "O 1.733 -2.587 -1.686", "H -1.345 -0.781 2.619", "H -2.010 1.600 2.369", "H 0.375 1.007 2.622", "H -1.806 0.875 -1.372", "H 0.670 0.421 -1.090", "H 0.112 3.770 -1.759", "H 1.033 3.656 0.482", "H -1.329 4.107 0.165", "H 0.026 -2.053 -1.830", "H 0.139 -2.116 0.544", "H 1.293 -2.076 1.585", "H 2.314 -1.827 -1.846", "H 1.649 -2.639 -0.704"], "saddle 2": ["Ge -1.162 -1.346 -1.855", "Si -1.238 0.676 -0.552", "Ge 0.776 1.789 -1.702", "O -0.498 0.702 2.191", "O -0.064 1.048 0.697", "O 2.176 -0.780 0.740", "O 0.761 -1.592 3.058", "H -0.638 -1.147 -3.300", "H -2.542 -2.048 -1.976", "H -0.217 -2.388 -1.203", "H -2.151 1.643 -1.257", "H -2.246 0.202 0.503", "H 0.373 1.908 -3.210", "H 1.106 3.258 -1.291", "H 2.166 1.084 -1.740", "H 1.869 -1.219 1.560", "H 0.282 -0.765 2.803", "H 1.492 -0.095 0.602", "H -1.433 0.453 2.029", "H 1.188 -1.383 3.902"], "the products' complex": ["Ge 1.061 -2.227 0.785", "Si 1.762 0.016 1.303", "Ge -2.375 0.580 0.894", "O -1.281 1.810 0.132", "O 1.220 1.075 0.221", "O 1.238 0.266 -2.283", "O -1.231 1.557 -2.640", "H 1.417 -2.620 -0.673", "H 1.717 -3.301 1.692", "H -0.468 -2.428 0.915", "H 3.259 -0.028 1.390", "H 1.293 0.297 2.698", "H -3.702 1.320 1.122", "H -2.549 -0.599 -0.082", "H -1.736 0.115 2.215", "H -0.309 1.525 0.197", "H 1.260 0.562 -1.317", "H 1.165 -0.700 -2.239", "H -0.380 1.064 -2.654", "H -1.362 1.714 -1.675"], "held point 1": ["Ge -1.379 0.375 -0.149", "Si 0.407 -1.116 0.402", "Ge -2.317 -3.056 -1.615", "O 1.701 -0.243 1.114", "O 1.218 0.339 2.359", "O 1.352 2.932 1.683", "O 3.006 1.860 -0.238", "H -1.668 0.366 -1.662", "H -2.671 0.003 0.602", "H -1.004 1.823 0.244", "H 0.011 -2.169 1.365", "H 1.109 -1.682 -0.772", "H -3.811 -2.478 -1.502", "H -2.802 -4.541 -1.997", "H -2.145 -2.602 -3.146", "H 1.935 2.759 0.906", "H 1.225 1.320 2.145", "H 0.498 3.186 1.299", "H 2.632 1.025 0.119", "H 2.703 1.896 -1.158"], "intermediate 2": ["Ge -2.268 2.087 -0.874", "Si -1.396 1.101 1.120", "Ge 2.233 -1.672 1.118", "O -0.899 -1.293 1.931", "O -1.361 -0.558 0.756", "O 1.560 0.873 -1.540", "O -0.177 -1.348 -1.669", "H -3.747 1.696 -1.053", "H -1.475 1.635 -2.112", "H -2.174 3.621 -0.751", "H -2.281 1.311 2.291", "H -0.028 1.561 1.459", "H 3.489 -2.235 1.928", "H 2.967 -0.326 0.646", "H 2.550 -2.475 -0.228", "H 0.093 -1.451 1.714", "H 0.937 0.118 -1.643", "H 2.131 0.592 -0.804", "H 0.456 -2.059 -1.480", "H -0.611 -1.177 -0.806"], "saddle 3": ["Ge -3.345 2.048 -0.415", "Si -1.703 0.963 0.944", "Ge 2.578 -1.952 1.674", "O -0.031 -1.062 0.834", "O -1.152 -0.294 -0.020", "O 2.864 -0.143 -1.576", "O 0.209 0.170 -2.379", "H -4.474 1.069 -0.793", "H -2.705 2.584 -1.710", "H -3.963 3.234 0.354", "H -2.287 0.427 2.200", "H -0.588 1.879 1.292", "H 2.762 -1.532 3.194", "H 4.113 -1.856 1.258", "H 2.533 -3.523 1.897", "H 0.827 -0.815 0.411", "H 1.924 -0.047 -1.857", "H 2.812 -0.616 -0.726", "H -0.044 -0.525 -3.006", "H -0.331 -0.009 -1.575"]}, "run_times": ["search by a learned potential (OrbMol-v2) plus a model of solvation, 4 runs (9 to 20 atoms): 15 to 1,009 s each on 16 vCPUs (AMD EPYC, Intel Xeon).", "convergence of saddles, with the descents to their ends, by B3LYP-D4 in C-PCM water, in PySCF, 7 runs (20 atoms): 179 to 678 s each on 8 vCPUs (AMD EPYC, Intel Xeon).", "relaxation of the lowest candidates by B3LYP-D4 in C-PCM water, in PySCF, 4 runs (20 atoms): 265 to 297 s each on 8 vCPUs (AMD EPYC, Intel Xeon).", "vibrations by B3LYP-D4 in C-PCM water, in PySCF, 8 runs (20 atoms): 321 to 800 s each on 16 vCPUs (AMD EPYC, Intel Xeon).", "def2-TZVPD single points in PySCF, in four functionals in SMD water, and in ωB97M-V also in C-PCM and a vacuum, 16 runs (3 to 20 atoms): 18 to 918 s each on 4 vCPUs (AMD EPYC, Intel Xeon).", "relaxation of the lowest candidates by B3LYP-D4 in C-PCM water, in PySCF, 5 runs (3 to 12 atoms): 17 to 137 s each on 4 vCPUs (AMD EPYC).", "vibrations by B3LYP-D4 in C-PCM water, in PySCF, 5 runs (3 to 12 atoms): 7 to 320 s each on 4 vCPUs (AMD EPYC).", "search by a learned potential (OrbMol-v2) plus a model of solvation, 2 runs (3 to 4 atoms): 10 to 60 s each on 4 vCPUs (AMD EPYC)."]}